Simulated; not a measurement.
{"formula": "Fr3CaMn2F9", "space_group": "P-3m1", "property": "altermagnetism and spin splitting", "method": {"name": "r²SCAN+U (U = 1.7 eV on Mn)", "program": "dft", "known_error": "Its classing of a given order agreed with a second analysis for all 137 antiferromagnets in our tests, so it is as sure as the calculated order and structure."}, "notes": ["In the calculated order, spins are opposed in all of the Mn–Mn pairs at 4.40 Å and in none at 6.28 Å. The real crystal's pattern can be another.", "The values leave out spin–orbit coupling.", "The remaining notes are on the crystal's structure and ground state.", "Nearly all the compounds of Fr from which the hull is built are copies of like elements' compounds, so a missing competing phase is likelier than usual.", "In our tests on five chlorides and bromides, the gap in r²SCAN with a U was up to 1.5 eV too narrow. We have tested no fluoride, whose gap may be several eV too narrow.", "r²SCAN+U can choose the wrong magnetic order, or give one to a crystal that really has none."], "caution": "The crystal's structure or ground state is in some doubt; see the notes after the results.", "values": {"is_altermagnet": false, "largest_spin_moment_within_a_sphere_μB": 4.31}, "structure": {"cell": {"a": 6.276, "c": 7.687}, "sites": [["Fr", "1a", 0, 0, 0], ["Fr", "2d", "1/3", "2/3", 0.3305], ["Ca", "1b", 0, 0, 0.5], ["Mn", "2d", "1/3", "2/3", 0.8375], ["F", "3e", 0.5, 0, 0], ["F", "6i", 0.1721, 0.8279, 0.6732]], "relaxed_in": "r²SCAN+U (U = 1.7 eV on Mn)", "starting_structure": "a guess, made by putting other elements into another crystal's structure, with its cell estimated from like compounds, by learned potentials and a fit to DFT's volumes"}, "ground_state": {"method": "r²SCAN+U", "program": "dft", "energy_above_hull_meV_per_atom": 9, "magnetic_order": "antiferromagnetic"}, "notes_on_the_results": {"notes": ["It isn't an altermagnet, since an inversion takes one spin's atoms to the other's, which makes the two spins' bands the same at every k-point. None of the orders that were searched is one.", "The remaining notes are on the crystal's structure and ground state.", "In rougher runs, whose k-points may differ, another magnetic order lies only 2.7 meV per Mn above the one that is given, and has a gap in r²SCAN+U that is about 0.3 eV narrower."]}}